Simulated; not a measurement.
{"formula": "ZnSc2O4", "space_group": "Fd-3m", "property": "infrared spectrum", "method": {"name": "r²SCAN, from the harmonic vibrations at Γ and the Born charges", "program": "dft", "known_error": "In our tests of r²SCAN on 200 measured infrared and Raman lines of 41 crystals, half of the frequencies were within 1.6% and nine in ten within 7%, soft ones worst, but no intensity was compared with a measurement."}, "notes": ["By symmetry, the optical modes are A1g + Eg + 3T2g, seen in Raman spectra alone; 4T1u, seen in infrared spectra alone; and 2A2u + 2Eu + T1g + 2T2u, seen in neither.", "Only a few kinds of bond are examined in naming a mode's motion, so it may also stretch others.", "The lines are at their harmonic, transverse frequencies. Stability away from Γ wasn't calculated. Intensities are areas, averaged over directions and for a mole of the formula as it's written. A relative one has the largest as 100, and is null where symmetry forbids the line. Only the main shares of the kinetic energy are given.", "The remaining notes are on the crystal's structure and ground state.", "The gap in r²SCAN is typically 20 to 30% too narrow, by our tests."], "structure": {"origin_choice": 2, "cell": {"a": 8.727}, "sites": [["Zn", "8a", 0.125, 0.125, 0.125], ["Sc", "16d", 0.5, 0.5, 0.5], ["O", "32e", 0.2587, 0.2587, 0.2587]], "relaxed_in": "r²SCAN", "starting_structure": "a calculated one from the Open Quantum Materials Database"}, "values": {"infrared_active_lines": 4, "strongest_line_cm-1": 333, "its_intensity_km_per_mol": 4965, "total_intensity_km_per_mol": 6363, "highest_polar_longitudinal_frequency_cm-1": 674, "lines": [{"frequency_cm-1": 117, "symmetry": "T2u", "relative_intensity": null, "raman_active": false, "kinetic_energy": "Sc 88%"}, {"frequency_cm-1": 169, "symmetry": "T2g", "relative_intensity": null, "raman_active": true, "kinetic_energy": "Zn 98%"}, {"frequency_cm-1": 179, "symmetry": "T1u", "relative_intensity": 4, "raman_active": false, "kinetic_energy": "Zn 63%, Sc 24%"}, {"frequency_cm-1": 271, "symmetry": "Eu", "relative_intensity": null, "raman_active": false, "kinetic_energy": "Sc 100%"}, {"frequency_cm-1": 333, "symmetry": "T1u", "relative_intensity": 100, "raman_active": false, "kinetic_energy": "Sc 50%, O 48%", "motion": "stretches Sc–O"}, {"frequency_cm-1": 364, "symmetry": "T2u", "relative_intensity": null, "raman_active": false, "kinetic_energy": "O 88%", "motion": "stretches Sc–O"}, {"frequency_cm-1": 372, "symmetry": "T1u", "relative_intensity": 3, "raman_active": false, "kinetic_energy": "O 57%, Sc 37%"}, {"frequency_cm-1": 373, "symmetry": "T1g", "relative_intensity": null, "raman_active": false, "kinetic_energy": "O 100%", "motion": "stretches Sc–O"}, {"frequency_cm-1": 387, "symmetry": "Eg", "relative_intensity": null, "raman_active": true, "kinetic_energy": "O 100%", "motion": "stretches Sc–O"}, {"frequency_cm-1": 429, "symmetry": "T2g", "relative_intensity": null, "raman_active": true, "kinetic_energy": "O 98%", "motion": "stretches Zn–O and Sc–O"}, {"frequency_cm-1": 456, "symmetry": "Eu", "relative_intensity": null, "raman_active": false, "kinetic_energy": "O 100%", "motion": "stretches Sc–O"}, {"frequency_cm-1": 495, "symmetry": "T1u", "relative_intensity": 21, "raman_active": false, "kinetic_energy": "O 53%, Sc 47%", "motion": "stretches Sc–O"}, {"frequency_cm-1": 518, "symmetry": "A2u", "relative_intensity": null, "raman_active": false, "kinetic_energy": "Sc 80%, O 20%"}, {"frequency_cm-1": 566, "symmetry": "T2g", "relative_intensity": null, "raman_active": true, "kinetic_energy": "O 100%", "motion": "stretches Sc–O"}, {"frequency_cm-1": 588, "symmetry": "A2u", "relative_intensity": null, "raman_active": false, "kinetic_energy": "O 80%, Sc 20%", "motion": "stretches Sc–O"}, {"frequency_cm-1": 633, "symmetry": "A1g", "relative_intensity": null, "raman_active": true, "kinetic_energy": "O 100%", "motion": "stretches Zn–O and Sc–O"}]}, "ground_state": {"method": "r²SCAN", "program": "dft", "energy_above_hull_meV_per_atom": 41, "magnetic_order": "none"}, "notes_on_the_results": {"notes": ["The Born charges, as means over directions and each element's atoms, are 2.39 for Zn, 3.66 for Sc and −2.43 for O. A flat surface's strongest phonon polariton, at which the permittivity is −1, lies at 630 cm⁻¹."]}, "run_times": {"this_property": ["r²SCAN DFPT Γ-point phonons, permittivity and Born charges with their ground state (14 atoms, 4×4×4 k-mesh, further k-points of its own for the field's response): 87 s on 4 vCPUs (Intel Xeon Platinum 8375C)."]}}